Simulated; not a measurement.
{"formula": "TiPt2Cu", "space_group": "I4/mmm", "property": "orbital make-up of the electronic states", "method": {"name": "r²SCAN, with Löwdin's projections of the states", "program": "our DFT code", "known_error": "In our tests on 61 crystals, our DFT code and VASP agreed within 0.05 eV on a centre and 1 point on a share nine times in ten, but another choice of orbitals often changes a share by 10 to 60% of itself, and typically moves a centre by 0.1 eV, or by 0.3 for an early metal's d and 0.7 for a metal's p."}, "notes": ["Our DFT code projects the states on free atoms' orbitals, made orthogonal by Löwdin's method, and our own script averages over energy, so counts and shares are approximate.", "A shell's centre is the mean energy of the middle 80% of its filled states, over all its element's atoms, and its marks are the means around their 10% and 90% points. Its count includes its share of the bonds, so a formally empty shell has one too.", "Energies are from the Fermi level, and states are counted down to −12 eV, or −17 for Ti 3d. A shell may have gaps between its marks, so its centre is a mean and needn't be a level. Weight in a distant band can pull a mark far out, and the centre too.", "Densities of states are of both spins, and are converged to about 5%, except beside narrow peaks and in dips. Those at the Fermi level are averaged over about 0.1 eV, so beside a steep edge they take in its tail.", "The rest of the states lies in shells that aren't named, such as most elements' outer s, or in no orbital, as between the atoms. Most metals' empty p shells aren't projected on, so their neighbours' counts and shares take in part of that weight.", "These states are calculated without spin–orbit coupling, which would split Pt 5d."], "caution": "The crystal's structure or ground state is in some doubt; see the notes after the results.", "values": {"filled_shells": {"Ti 3d": {"electrons_per_atom": 2.8, "centre_eV": -2.79, "lower_mark_eV": -5.8, "upper_mark_eV": -0.4}, "Pt 5d": {"electrons_per_atom": 9.0, "centre_eV": -3.98, "lower_mark_eV": -6.0, "upper_mark_eV": -1.7}, "Cu 3d": {"electrons_per_atom": 9.7, "centre_eV": -2.91, "lower_mark_eV": -4.8, "upper_mark_eV": -1.6}}, "states_at_the_fermi_level_per_eV_per_atom": 0.43, "mean_states_per_eV_per_atom_in_ranges_from_the_fermi_level": {"−1.5 to 0 eV": 0.58, "−0.3 to 0 eV": 0.43, "0 to 0.3 eV": 0.4, "0 to 1.5 eV": 0.77}, "shares_at_the_fermi_level_percent": {"Ti 3d": 51, "Pt 5d": 21, "Cu 3d": 7, "the rest": 21}, "states_at_the_fermi_level_per_eV_per_atom_of_its_element": {"Ti 3d": 0.88, "Pt 5d": 0.18, "Cu 3d": 0.11}}, "structure": {"cell": {"a": 3.921, "c": 7.404}, "sites": [["Ti", "2a", 0, 0, 0], ["Pt", "4d", 0, 0.5, 0.25], ["Cu", "2b", 0, 0, 0.5]], "relaxed_in": "r²SCAN", "starting_structure": "a calculated one from the Alexandria database"}, "ground_state": {"method": "r²SCAN", "program": "our DFT code", "energy_above_hull_meV_per_atom": 0, "magnetic_order": "none"}, "notes_on_the_results": {"notes": ["Within 1.5 eV of the Fermi level the density of states, per eV and atom and averaged over about 0.1 eV, is highest (1.87) at +1.45 eV. Within 1.5 eV of the Fermi level it is lowest (0.28) at +0.55 eV.", "The remaining notes are on the crystal's structure and ground state.", "Learned potentials relaxed some other structures of this formula and put them higher, and DFT didn't calculate them, so one may still be lower."]}, "run_times": {"this_property": ["Our DFT code, r²SCAN single point with density of states (4 atoms, 10×10×10 k-mesh, 19×19×19 k-mesh for the density of states): 28 s on 4 vCPUs (AMD EPYC)."]}}